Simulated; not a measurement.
{"formula": "Fe2VSn", "space_group": "Fm-3m", "property": "surface energy and work function", "of": {"face": "(1 1 0)", "termination": "Fe2VSn, with Fe2VSn at 2.15 Å beneath it as cut"}, "method": {"name": "r²SCAN on a slab", "program": "dft", "known_error": "In our r²SCAN tests on four faces of Fe and Ni, work functions were 0.25 to 1.0 eV too low, and Fe's mean surface energy matched measurement; other magnets' are untested."}, "notes": ["The slab was started in the crystal's magnetic order, and no other was tried at the face.", "The surface stress is rough: in our test on one face of a metal, it went from 0.8 to 1.9 N/m with the mesh and the thickness.", "The moments are sizes, for each element's outermost atoms, however deep those lie. Each is within a sphere whose radius is about 0.4 of its atom's shortest bond, so a change in that bond at the face changes the value by that alone.", "The cut breaks 15.7 Fe–Fe (3.05 Å), 15.7 Fe–Sn (2.61 Å), 15.7 Fe–V (2.61 Å) and 15.7 V–Sn (3.05 Å) bonds per nm², for the two new faces together.", "The slab is bare and stoichiometric. A learned potential (PET-OMat) chose its cut and starting positions, from which r²SCAN relaxed it. A reconstruction may have been missed, and no other thickness was tried.", "The values leave out spin–orbit coupling.", "The remaining notes are on the crystal's structure and ground state.", "r²SCAN puts the magnetic metals Cr, Fe and Co too low in energy beside many of their compounds, so one that has been made can seem unstable, most of all where that element is among its competing phases. r²SCAN puts grey tin, the reference for Sn, about 0.1 eV per atom too far below white tin, the metal (against the real difference in Mehl et al., arXiv:2010.07168). So a metal's formation energy can be about 0.1 eV too high for each Sn atom, as our fit to measured intermetallics also finds, with a wide scatter. That changes its energy above the hull only where elemental Sn is a competing phase.", "r²SCAN can give a metal moments that are too large, or that the real one lacks, and can choose the wrong order."], "caution": "The crystal's structure or ground state is in some doubt; see the notes after the results.", "values": {"surface_energy_J_per_m2": 1.62, "work_function_eV": 4.53, "tensile_surface_stress_averaged_over_directions_N_per_m": 2.2, "outer_atoms_move_out_from_slab_middle_A": {"Fe": 0.0, "V": -0.22, "Sn": 0.26}, "moment_within_spheres_of_topmost_atoms_μB": {"Fe": 2.74}, "their_moment_within_spheres_in_the_crystal_μB": {"Fe": 2.21}}, "structure": {"cell": {"a": 6.038}, "sites": [["Fe", "8c", 0.25, 0.25, 0.25], ["V", "4a", 0, 0, 0], ["Sn", "4b", 0.5, 0.5, 0.5]], "relaxed_in": "r²SCAN", "starting_structure": "a measured one from the Crystallography Open Database", "slab": {"atoms": 24, "thickness_A": 12.9, "surface_cell": {"a": 4.31, "b": 5.93, "gamma": 90.0}}}, "ground_state": {"method": "r²SCAN", "program": "dft", "energy_above_hull_meV_per_atom": 142, "magnetic_order": "antiferromagnetic"}, "notes_on_the_results": {"notes": ["The remaining notes are on the crystal's structure and ground state.", "In its magnetic order, a distortion strains the crystal by up to 1.8%, which is averaged out in the structure that is given."]}, "run_times": {"this_property": ["The learned potential PET-OMat, first guess at the structure, which DFT may not use (8 atoms): 6 s on 4 vCPUs (AMD EPYC).", "The learned potential PET-OMat, screening and relaxations of candidate slabs, 3 runs (at most 96 atoms): from 37 s (1 face) to 2.5 min (8 faces) on 16 vCPUs (Intel Xeon), summing to 4.0 min.", "r²SCAN relaxation in a fixed cell, 4 runs (spin-polarised, cell with vacuum): from 63 s (24 atoms, 63 k-points, 6 steps) to 7.3 min (48 atoms, 25 k-points, 7 steps) on 16 vCPUs (Intel Xeon), summing to 14 min.", "r²SCAN single point, 8 runs (spin-polarised): from 41 s (8 atoms, 2,080 k-points) to 4.4 min (48 atoms, 56 k-points, cell with vacuum) on 16 vCPUs (Intel Xeon), summing to 15 min.", "Together these used 8.8 vCPU-hours.", "These runs were for 4 cuts of its faces together."]}}